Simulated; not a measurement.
{"formula": "Ba4BiInO8", "space_group": "Cmmm", "property": "electronic permittivity and Born charges", "method": {"name": "HSE06 perturbation theory, with the ions held, on the structure from r²SCAN", "program": "dft", "known_error": "In our tests of HSE06 on 19 crystals without moments, the electronic permittivity was typically 2% from the measured one, and at worst 35% too low."}, "notes": ["The indices and the reflectance, at normal incidence, hold well below the gap and above the vibrations, and the polarisability is by Clausius and Mossotti's relation. A single permittivity is a mean over directions, and the single index and the reflectance follow from the mean electronic permittivity. The principal indices are listed lowest first, and the birefringence is their spread.", "Tensors have x along a and y in the plane of a and b, and a Born tensor is that of the atom at its site's listed position, with a row for each direction of the field. An element's sites are numbered in the structure's order.", "The structure's stability wasn't tested in HSE06.", "The values leave out spin–orbit coupling.", "The remaining notes are on the crystal's structure and ground state.", "The gap of an oxide of Zn, Cd, In or tetravalent Sn in r²SCAN is often half the real one."], "values": {"electronic_permittivity": 4.11, "refractive_index": 2.03, "principal_refractive_indices": [2.016, 2.02, 2.045], "birefringence": 0.029, "reflectance_below_the_gap": 0.115, "electronic_polarisability_Å3_per_formula_unit": 29.4, "electronic_permittivity_tensor": [[4.08, 0, 0], [0, 4.18, 0], [0, 0, 4.06]], "born_charges_e": [{"site": "Ba1", "mean": 2.7, "tensor": [[2.63, 0, 0], [0, 2.98, 0], [0, 0, 2.5]]}, {"site": "Ba2", "mean": 2.66, "tensor": [[2.44, 0, 0], [0, 3.01, 0], [0, 0, 2.54]]}, {"site": "Bi", "mean": 4.62, "tensor": [[4.93, 0, 0], [0, 4.15, 0], [0, 0, 4.78]]}, {"site": "In", "mean": 3.64, "tensor": [[3.92, 0, 0], [0, 3.01, 0], [0, 0, 4.0]]}, {"site": "O1", "mean": -2.33, "tensor": [[-1.96, 0, 0], [0, -3.08, 0], [0, 0, -1.95]]}, {"site": "O2", "mean": -2.46, "tensor": [[-2.19, 0, 0], [0, -3.0, 0], [0, 0, -2.19]]}, {"site": "O3", "mean": -2.35, "tensor": [[-2.67, 0, -0.6], [0, -1.74, 0], [-0.61, 0, -2.64]]}]}, "structure": {"cell": {"a": 6.022, "b": 13.324, "c": 6.026}, "sites": [["Ba", "4i", 0, 0.3556, 0], ["Ba", "4j", 0, 0.1472, 0.5], ["Bi", "2a", 0, 0, 0], ["In", "2c", 0.5, 0, 0.5], ["O", "4i", 0, 0.1596, 0], ["O", "4j", 0, 0.3395, 0.5], ["O", "8o", 0.2465, 0, 0.2436]], "relaxed_in": "r²SCAN", "starting_structure": "a calculated one, made by putting other elements into a structure from the Materials Project or the Crystallography Open Database and relaxing it with the learned potential PET-OMat"}, "ground_state": {"method": "r²SCAN", "program": "dft", "energy_above_hull_meV_per_atom": 0, "magnetic_order": "none"}, "run_times": {"this_property": ["HSE06 single point (14 atoms, 3×3×3 k-mesh): 11 s on 16 vCPUs (AMD EPYC).", "HSE06 DFPT permittivity and Born charges with their ground state (14 atoms, 3×3×3 k-mesh, further k-points of its own for the field's response): 56 s on 16 vCPUs (AMD EPYC).", "Together these used 18 vCPU-minutes."]}}